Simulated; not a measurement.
{"formula": "WCo3", "space_group": "Pmmn", "property": "relaxed structure and formation energy", "method": {"name": "r²SCAN", "program": "dft", "known_error": "On magnetic metals in our tests, it missed measured formation enthalpies by 0.08 eV per atom and volumes by 2% on average. Its competing phases and elements may have used one too. Put on one zero, their energies agreed within 0.13 meV per atom in nine of ten, but about one magnetic run in fifty ended in another state."}, "notes": ["A learned potential took the relaxation's first steps, and DFT finished it. No distortion of lower symmetry was looked for, except any that an order of spins or orbitals brings, so the crystal may be unstable against one.", "The values with spin–orbit coupling rest on a further run, with no atom moved and the spins started along c. All the others leave it out.", "The hull is built from a list of measured and predicted phases of these elements, in the same method. Most of those were relaxed by a learned potential and then loosely by DFT, which in a few left the potential's cell as it was.", "In our tests the cohesive energies of 22 transition metals missed by 0.4 eV per atom on average, and a compound carries its elements' errors in proportion.", "The states at the Fermi level are averaged over about 0.1 eV.", "A label such as Co1 counts that element's sites, in the structure's order.", "The formation energy is relative to bcc W and ferromagnetic fcc Co (lower in r²SCAN than its usual form).", "r²SCAN puts the magnetic metals Cr, Fe and Co too low in energy beside many of their compounds, so one that has been made can seem unstable, most of all where that element is among its competing phases. In our tests, the formation energies of CoSb, Co₂P, Zr₂Co, HfCo₂, FeGe, FeSi and Cr₃Si lay about 0.1 to 0.2 eV per atom above measured ones, but those of Pt's alloys with Cr or Fe (CrPt₃, FePt, FePt₃ and Fe₃Pt) lay about as far below.", "r²SCAN can give a metal moments that are too large, or that the real one lacks, and can choose the wrong order."], "values": {"formation_energy_eV_per_atom": 0.105, "energy_above_hull_meV_per_atom": 105, "cohesive_energy_eV_per_atom": 5.43, "band_gap_eV": 0.0, "states_at_fermi_level_per_eV_per_atom": 0.68, "unenhanced_sommerfeld_coefficient_mJ_per_K2_per_mol_of_atoms": 1.59, "density_g_per_cm3": 12.9, "volume_Å3_per_atom": 11.61, "magnetic_order": "antiferromagnetic", "kind_of_order_is_decided_in_this_method": true, "net_moment_μB_per_formula_unit": 0.0, "formation_energy_with_spin_orbit_eV_per_atom": 0.111, "band_gap_with_spin_orbit_eV": 0.0, "states_at_fermi_level_with_spin_orbit_per_eV_per_atom": 0.68, "dimensions_of_bonding": 3, "is_polar": false, "nearest_neighbours_Å": {"Co–Co": 2.47, "W–Co": 2.54}, "neighbours": {"W": "12 Co (6 at 2.54 and 6 at 2.56 Å) [anticuboctahedron]", "Co1": "8 Co (2 at 2.47, 4 at 2.53 and 2 at 2.61 Å) and 4 W at 2.56 Å [anticuboctahedron]", "Co2": "8 Co at 2.47 to 2.61 Å and 4 W (3 at 2.54 and 1 at 2.56 Å) [anticuboctahedron]"}, "shortest_distances_of_other_pairs_Å": {"W–W": 3.58}, "lowest_mixture_of_other_formulas": [{"formula": "Co", "share_of_atoms": 0.75}, {"formula": "W", "share_of_atoms": 0.25}], "energy_above_that_mixture_meV_per_atom": 105}, "measured": ["Measured on Co3W (P63/mmc): volume 11.69 Å³/atom (diffraction)."], "structure": {"origin_choice": 2, "cell": {"a": 4.128, "b": 5.124, "c": 4.39}, "sites": [["W", "2a", 0.25, 0.25, 0.1619], ["Co", "2b", 0.25, 0.75, 0.1828], ["Co", "4e", 0.25, -0.0024, 0.6645]], "relaxed_in": "r²SCAN", "before_relaxation": {"source": "a calculated one from the Alexandria database", "space_group": "Pmmn", "origin_choice": 2, "cell": {"a": 4.093, "b": 5.12, "c": 4.456}, "sites": [["W", "2a", 0.25, 0.25, 0.1621], ["Co", "2b", 0.25, 0.75, 0.1818], ["Co", "4e", 0.25, 0.0024, 0.6651]]}}, "notes_on_the_results": {"notes": ["Another structure of this formula, a measured one (COD 1524836) in space group P6_3/mmc, lies 17 meV per atom below the crystal. That structure has a formation energy of 0.088 eV per atom and 11.5 Å³ per atom, and is listed with 8 atoms in its primitive cell. On its own mesh of k-points, that structure's gap is zero in r²SCAN."]}, "run_times": {"relaxation_and_ground_state": ["The learned potential PET-OMat, first guess at the structure, which DFT may not use (8 atoms): 7 s on 4 vCPUs (Intel Xeon).", "r²SCAN single point, 8 runs (8 atoms): from 6 s (490 k-points, light settings) to 23 s (490 k-points, spin-polarised, light settings) on 4 vCPUs (AMD EPYC), summing to 95 s.", "r²SCAN single point, 9 runs (spin-polarised): from 8 s (16 atoms, 252 k-points, light settings) to 16 s (16 atoms, 448 k-points) on 16 vCPUs (AMD EPYC), summing to 1.8 min.", "r²SCAN relaxation, 4 runs (spin-polarised, 6 steps): from 14 s (8 atoms, 420 k-points) to 21 s (16 atoms, 210 k-points) on 16 vCPUs (AMD EPYC), summing to 68 s.", "r²SCAN single point, 15 runs (spin-polarised, light settings): from 23 s to 11 min (both of those: 16 atoms, 252 k-points) on 16 vCPUs (AMD EPYC), summing to 34 min.", "r²SCAN single point, 2 runs (16 atoms, spin-polarised, light settings): 4.1 min (245 k-points) and 5.4 min (256 k-points) on 32 vCPUs (AMD EPYC).", "r²SCAN single point, 2 runs (8 atoms, 490 k-points, spin-polarised, light settings): 3.5 to 4.0 min each on 4 vCPUs (AMD EPYC).", "r²SCAN single point, with its SCF unconverged, 2 runs (8 atoms, 490 k-points, spin-polarised, light settings): 4.9 to 6.9 min each on 4 vCPUs (AMD EPYC).", "r²SCAN single point, with its SCF unconverged (16 atoms, 256 k-points, spin-polarised, light settings): 2.8 min on 16 vCPUs (AMD EPYC).", "r²SCAN single point with band energies (16 atoms, 448 k-points, bands at 240 k-points, spin-polarised): 39 s on 16 vCPUs (AMD EPYC).", "r²SCAN single point with density of states (16 atoms, 108 k-points, 864-point k-mesh for the density of states, spin-polarised): 18 s on 16 vCPUs (AMD EPYC).", "r²SCAN+SOC single point with density of states (16 atoms, 108 k-points, 864-point k-mesh for the density of states): 6.7 min on 16 vCPUs (AMD EPYC).", "Together these used 19 vCPU-hours."]}}